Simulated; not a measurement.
{"formula": "BiBr3", "space_group": "C2/m", "property": "electronic permittivity and Born charges", "method": {"name": "HSE06 perturbation theory, with the ions held, on the structure from r²SCAN+rVV10", "program": "dft", "known_error": "In our tests of HSE06 on 19 crystals without moments, the electronic permittivity was typically 2% from the measured one, and at worst 35% too low."}, "notes": ["The indices and the reflectance, at normal incidence, hold well below the gap and above the vibrations, and the polarisability is by Clausius and Mossotti's relation. A single permittivity is a mean over directions, and the single index and the reflectance follow from the mean electronic permittivity. The principal indices are listed lowest first, and the birefringence is their spread.", "Tensors have x along a and y in the plane of a and b, and a Born tensor is that of the atom at its site's listed position, with a row for each direction of the field. An element's sites are numbered in the structure's order.", "The structure's stability wasn't tested in HSE06.", "The values leave out spin–orbit coupling.", "The remaining notes are on the crystal's structure and ground state.", "Without spin–orbit coupling, the gap in r²SCAN+rVV10 of a compound of Pb, Bi or Po can be far wider than the real one, as it is in PbTe and Bi₂Te₃.", "With spin–orbit coupling a gap in r²SCAN+rVV10 is usually too narrow, so it needn't be nearer the real one than the gap without."], "values": {"electronic_permittivity": 4.49, "refractive_index": 2.12, "principal_refractive_indices": [1.954, 2.197, 2.2], "birefringence": 0.246, "reflectance_below_the_gap": 0.129, "electronic_polarisability_Å3_per_formula_unit": 18.1, "electronic_permittivity_tensor": [[4.83, 0, -0.01], [0, 4.84, 0], [-0.01, 0, 3.82]], "born_charges_e": [{"site": "Bi", "mean": 4.33, "tensor": [[5.13, 0, -0.03], [0, 5.13, 0], [0, 0, 2.72]]}, {"site": "Br1", "mean": -1.45, "tensor": [[-0.71, 0, -0.63], [0, -2.7, 0], [-0.5, 0, -0.94]]}, {"site": "Br2", "mean": -1.44, "tensor": [[-2.21, -0.86, 0.33], [-0.84, -1.21, -0.54], [0.25, -0.45, -0.89]]}]}, "structure": {"cell": {"a": 7.133, "b": 12.35, "c": 6.825, "beta": 110.19}, "sites": [["Bi", "4g", 0, 0.1664, 0], ["Br", "4i", 0.2428, 0, 0.2622], ["Br", "8j", 0.2463, 0.1697, 0.7439]], "relaxed_in": "r²SCAN+rVV10", "starting_structure": "a calculated one from the Materials Project"}, "ground_state": {"method": "r²SCAN+rVV10", "program": "dft", "energy_above_hull_meV_per_atom": 0, "magnetic_order": "none"}, "notes_on_the_results": {"notes": ["Light that passes straight through the layers has indices of 2.197 and 2.200, which differ by 0.003."]}, "run_times": {"this_property": ["HSE06 single point (8 atoms, 12 k-points): 5 s on 16 vCPUs (Intel Xeon).", "HSE06 DFPT permittivity and Born charges with their ground state (8 atoms, 12 k-points, further k-points of its own for the field's response): 70 s on 16 vCPUs (Intel Xeon).", "Together these used 20 vCPU-minutes."]}}